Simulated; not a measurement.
{"formula": "CaGe3Se4", "space_group": "Pm", "property": "effective masses", "method": {"name": "r²SCAN without spin–orbit coupling or phonons, as the bare bands' conductivity masses, averaged over each edge's carriers at 300 K", "program": "The DFT code and BoltzTraP2 26.3.1", "known_error": "In our tests against HSE06 with spin–orbit coupling, r²SCAN's mean masses were 8% off for the electrons of 12 semiconductors and 13% off for the holes of nine, which were mostly too light."}, "notes": ["A carrier's mass is the harmonic mean over directions.", "The distance to the next band is the least at one k-point, among the states within 0.1 eV of the edge.", "Coordinates of k are in the reciprocal axes of the conventional cell."], "values": {"electron_mass_mₑ": 0.5, "electron_masses_by_direction_mₑ": {"at 6° from a": 0.35, "along b": 0.37, "at 6° from the normal to the ab plane": 2.4}, "electron_density_of_states_mass_mₑ": 1.5, "effective_density_of_conduction_states_at_300_K_per_cm3": 4.4e+19, "conduction_bottom_at": "near k = (0.43, 0, −0.5)", "distance_to_the_next_conduction_band_eV": 0.08, "hole_mass_mₑ": 0.28, "hole_masses_by_direction_mₑ": {"at 9° from a": 0.17, "along b": 0.4, "at 9° from the normal to the ab plane": 0.42}, "hole_density_of_states_mass_mₑ": 0.28, "effective_density_of_valence_states_at_300_K_per_cm3": 3.7e+18, "valence_top_at": "zone-boundary point k = (0.5, 0, 0)", "distance_to_the_next_valence_band_eV": 0.42}, "structure": {"cell": {"a": 4.253, "b": 3.983, "c": 11.694, "beta": 91.4}, "sites": [["Ca", "1a", 0, 0, 0], ["Ge", "1a", 0.0261, 0, 0.5026], ["Ge", "1b", 0.48, 0.5, 0.2362], ["Ge", "1b", 0.5051, 0.5, 0.734], ["Se", "1a", 0.083, 0, 0.2521], ["Se", "1a", 0.91, 0, 0.7411], ["Se", "1b", 0.4238, 0.5, 0.5156], ["Se", "1b", 0.4975, 0.5, 0.0136]], "relaxed_in": "r²SCAN", "starting_structure": "a calculated one, made by putting other elements into a structure from the Materials Project or the Crystallography Open Database and relaxing it with the learned potential PET-OMat"}, "ground_state": {"method": "r²SCAN", "program": "dft", "energy_above_hull_meV_per_atom": 72, "magnetic_order": "none"}, "notes_on_the_results": {"notes": ["The remaining notes are on the crystal's structure and ground state.", "At its size, the gap in r²SCAN is typically 20 to 40% too narrow, by our tests, and can be under half the real one."]}, "run_times": {"this_property": ["r²SCAN single point with band energies, 2 runs (8 atoms, 50 k-points): 11 s (bands at 1 k-point) and 31 s (bands at 80 k-points) on 4 vCPUs (AMD EPYC).", "r²SCAN single point with band energies, 4 runs (8 atoms, 50 k-points): from 17 s (bands at 320 k-points) to 20 s (bands at 268 k-points) on 16 vCPUs (AMD EPYC), summing to 73 s.", "BoltzTraP2, band interpolation and Boltzmann transport (8 atoms, 5 bands, 566 irreducible k-points): 9 s on 4 vCPUs (AMD EPYC).", "Together these used 23 vCPU-minutes."]}}